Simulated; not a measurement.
{"formula": "AgB2AsO6", "space_group": "C2/c", "property": "Bader charges", "method": {"name": "r²SCAN+rVV10, with Bader's analysis of the density", "program": "our DFT code", "known_error": "In our tests on over 100 crystals, our DFT code's and VASP's mean charges of an element differed by 0.01 e in the median, and by about 0.3 e at most, in perchlorates, where our DFT code's match a calculation with all the electrons."}, "notes": ["Sites are numbered by element in the order of the structure's list, and are given only where an element's atoms differ by 0.05 e or more.", "A Bader charge is not an oxidation state: in a salt it's usually smaller, and in an alloy it also counts how the atoms share the space.", "Our own script averages the atoms' charges, and gives any maximum of the density on a bond between two like atoms of a non-metal or metalloid to those atoms.", "The remaining notes are on the crystal's structure and ground state.", "r²SCAN+rVV10 puts Cu's and Ag's filled d levels too high, so such a compound's gap is typically 0.8 to 1.5 eV too narrow, and can close."], "structure": {"cell": {"a": 10.097, "b": 10.726, "c": 4.6, "beta": 110.75}, "sites": [["Ag", "4e", 0, 0.0687, 0.25], ["B", "8f", 0.1917, 0.4544, 0.07], ["As", "4e", 0, 0.7279, 0.25], ["O", "8f", 0.0833, 0.3743, 0.0543], ["O", "8f", 0.118, 0.1905, 0.6572], ["O", "8f", 0.2398, 0.4686, 0.824]], "relaxed_in": "r²SCAN+rVV10", "starting_structure": "a calculated one from the Alexandria database"}, "values": {"mean_charges_e": {"Ag": 0.66, "B": 2.45, "As": 2.82, "O": -1.4}, "charges_of_unlike_sites_e": {"O1": -1.41, "O2": -1.15, "O3": -1.63}, "mean_basin_volumes_Å3": {"Ag": 17.7, "B": 1.4, "As": 7.7, "O": 14.7}}, "ground_state": {"method": "r²SCAN+rVV10", "program": "our DFT code", "energy_above_hull_meV_per_atom": 105, "magnetic_order": "none"}, "run_times": {"this_property": ["Our DFT code, r²SCAN+rVV10 single point with Bader charges (20 atoms, 200 k-points): 18 s on 16 vCPUs (AMD EPYC)."]}}